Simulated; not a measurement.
{"formula": "Ga4AsP3", "space_group": "P-43m", "property": "doping limits", "method": {"name": "r²SCAN supercells of the charged native defects, at one k-point, corrected for their size, and set against HSE06's band edges", "program": "VASP 6.6.1, with our DFT code for the band edges and the permittivity, and pydefect 0.10.1 for the correction", "known_error": "Where two crystals' limits differed by 0.75 eV or more, the one with the lower value had reached the higher measured carrier density in 26 of 26 p-type pairs, mostly against three oxides, and 36 of 47 n-type ones, and in wide gaps the limits can be too hopeful by 0.7 eV or more."}, "notes": ["The limits are from vacancies of Ga, As and P; interstitial Ga, As and P; the antisites P on Ga, As on Ga, Ga on P and Ga on As. Net charges are in brackets, with any spin. With its electrons paired, each is taken at its usual charges, or, if it has none, at growing charges of both signs, up to one that is too great for it, and beyond 4 only as far as its ions' full charges lead. Unpaired electrons are tried where one of those states has a level for them. A listed state needn't be the defect's stable one anywhere in the gap, and at a high charge may include carriers that the host traps beside it. The supercell has 48 atoms, and its images lie 9.5 Å apart. There, at one mean-value k-point, away from Γ, VASP relaxed 82 defect structures with PBEsol, and then, with r²SCAN, each defect's best at each charge that it held. A relaxation stops, often at its first step in the second functional, once it is predicted to gain under 4 meV more in the first or 8 meV in the second, and that gain is counted. One that runs out of steps may have up to 50 meV left. The size correction (after Kumagai and Oba) uses a static permittivity of 11.8.", "A limit is the Fermi level at which the first of these native defects costs nothing, and says nothing of whether a dopant dissolves or is shallow.", "The remaining notes are on the crystal's structure and ground state.", "The gap in r²SCAN is typically 20 to 30% too narrow, by our tests."], "values": {"host_band_gap_eV": 1.94, "p_type_limit_above_valence_band_eV": -0.71, "n_type_limit_below_conduction_band_eV": -0.24, "growth_for_these_limits": "the best for each doping"}, "structure": {"cell": {"a": 5.505}, "sites": [["Ga", "4e", 0.2542, 0.2542, 0.2542], ["As", "1a", 0, 0, 0], ["P", "3c", 0, 0.5, 0.5]], "relaxed_in": "r²SCAN", "starting_structure": "an ordered model of a disordered alloy, made by putting other elements into a structure from the Materials Project or the Crystallography Open Database and relaxing it with the learned potential PET-OMat"}, "ground_state": {"method": "r²SCAN", "program": "our DFT code", "energy_above_hull_meV_per_atom": 6, "magnetic_order": "none"}, "notes_on_the_results": {"notes": ["Aligned by the mean electrostatic potential, HSE06's valence-band top lies 0.23 eV below r²SCAN's, and its conduction-band bottom 0.14 eV above r²SCAN's, whose gap is 1.58 eV with the supercell's settings. The chemical potentials are bounded by the crystal's competing phases, calculated in our DFT code with r²SCAN at 0 K. Any lower form of its own formula is ignored. These energies put the crystal 6 meV per atom above its competing phases of other formulas, which is within the functional's error, so it is taken as level with them, which narrows the chemical potentials' range or fixes them.", "p-type limit: −0.71 eV, counted from the valence-band top into the gap, and so inside the band. Only with the Fermi level there would the P vacancy (3+), As on Ga (2+) and P on Ga (2+) cost nothing. This is with chemical potentials, counted from the elements at 0 K, of −0.37 eV for Ga, −0.54 eV for As and −0.69 eV for P, in equilibrium with solid GaAs from the Materials Project and solid GaP from the Materials Project.", "In that growth, with the Fermi level at the valence-band top, the formation energies, in the order in which the donors would pin it, are 2.13 eV for the P vacancy (3+), 1.42 eV for As on Ga (2+), 1.43 eV for P on Ga (2+), 2.33 eV for interstitial Ga (3+), 2.35 eV for the As vacancy (3+), 2.37 eV for the P vacancy (2+, spin 1/2), 2.38 eV for interstitial Ga (2+, spin 1/2), 2.46 eV for the As vacancy (2+, spin 1/2), 4.05 eV for interstitial As (3+), 4.15 eV for interstitial P (3+), 3.87 eV for interstitial P (2+, spin 1/2), 3.90 eV for interstitial As (2+, spin 1/2), 2.00 eV for As on Ga (+, spin 1/2), 2.27 eV for the P vacancy (+), 2.31 eV for P on Ga (+, spin 1/2), 2.53 eV for the As vacancy (+), 2.70 eV for interstitial Ga (+), 3.50 eV for interstitial P (+) and 3.68 eV for interstitial As (+). Where a defect costs more at a greater charge, by these energies it never takes that charge with the Fermi level in the gap. Around the P vacancy (3+), its 4 nearest Ga (at first 2.37 Å away) move about 0.55 Å outwards.", "n-type limit: −0.24 eV, counted from the conduction-band bottom into the gap, and so inside the band. Only with the Fermi level there would the Ga vacancy (3−) and Ga on P (2−) cost nothing. By HSE06's edges that is too near the edge to tell whether n-type doping is hindered. This is with chemical potentials, counted from the elements at 0 K, of −0.38 eV for Ga, −0.53 eV for As and −0.68 eV for P, in equilibrium with solid GaAs from the Materials Project and solid GaP from the Materials Project.", "In that growth, with the Fermi level at the conduction-band bottom, the formation energies, in the order in which the acceptors would pin it, are 0.71 eV for the Ga vacancy (3−), 0.48 eV for Ga on P (2−), 0.58 eV for Ga on As (2−), 1.91 eV for the P vacancy (3−), 2.56 eV for the P vacancy (4−, spin 1/2), 2.75 eV for the As vacancy (4−, spin 1/2), 2.12 eV for the As vacancy (3−), 1.58 eV for the Ga vacancy (2−, spin 1/2), 1.93 eV for the P vacancy (2−, spin 1/2), 2.25 eV for the As vacancy (2−, spin 1/2), 1.35 eV for Ga on P (−, spin 1/2), 1.50 eV for Ga on As (−, spin 1/2), 1.86 eV for the P vacancy (−), 5.92 eV for interstitial P (3−), 6.42 eV for interstitial As (3−), 2.28 eV for the As vacancy (−), 5.49 eV for interstitial P (2−, spin 1/2), 5.87 eV for interstitial As (2−, spin 1/2), 3.20 eV for interstitial P (−) and 3.84 eV for interstitial As (−). Where a defect costs more at a greater charge, by these energies it never takes that charge with the Fermi level in the gap. Around the Ga vacancy (3−), its 3 nearest P (at first 2.37 Å away) move about 0.15 Å inwards, and its nearest As (at first 2.42 Å away) moves about 0.3 Å inwards.", "Far inside a band, a charge state that wasn't calculated can form first. So may one that the defect doesn't hold at the band's edge. Such a limit can therefore be too hopeful, by up to about 1 eV."]}, "run_times": {"this_property": ["Our DFT code, r²SCAN single point (8 atoms, 54 k-points): 8 s on 4 vCPUs (AMD EPYC).", "Our DFT code, HSE06 single point with band energies (8 atoms, 54 k-points, bands at 1 k-point): 14 s on 16 vCPUs (AMD EPYC).", "Our DFT code, r²SCAN single point with band energies (8 atoms, 108 k-points, bands at 4 k-points): 9 s on 4 vCPUs (AMD EPYC).", "Our DFT code, r²SCAN DFPT Γ-point phonons, permittivity and Born charges with their ground state (8 atoms, 5×5×5 k-mesh, 7×7×7 k-mesh for the density and further k-points of its own for the field's response): 32 s on 16 vCPUs (AMD EPYC).", "pydefect, finite-size charge corrections, 121 runs: 1 to 3 s each on 4 vCPUs, summing to 4.3 min.", "Its runs, timed or not, include those on the perfect crystal, and any on an element, but not those behind its hull of competing phases."]}}